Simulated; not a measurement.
{"series": "Al(EtCp)Cl* → AlCl* + (EtCp)* (EtCp is ethylcyclopentadienyl, C7H9), on the clean faces of conductors", "what_changes": "the face", "about": "These values are gathered from the members' own records, and the series may have further members that aren't given here. A pair of members is compared in the methods that have both. The methods disagree on it if two put it in opposite orders, each by more than any stated margin, and it's otherwise too close to tell if one is within that margin. Signs are counted likewise. A percentage is null where the mean size is within the margin. Agreement between methods doesn't show that they're right.", "quantities": [{"quantity": "the reaction's energy, in eV", "methods_and_checks": ["Plane-wave PAW DFT. rev-vdW-DF2 made the structures and vibrations, from starts that learned potentials proposed, and r²SCAN+rVV10, optB88-vdW and RPBE are single points on those structures. optB88-vdW is close kin to rev-vdW-DF2, so their agreement shows little, and RPBE has no dispersion, so it binds large fragments too weakly. A star marks what is adsorbed. Each fragment is alone in its cell on a clean face, where a film that grows is crowded and rough. Energies are electronic, with no zero-point energy unless they say so. Against 9 binding energies of H, O and small molecules on Ru, Rh and Ir, derived from measurements, the mean absolute error was 0.33 eV (29% of the mean size) in rev-vdW-DF2, 0.49 (43%) in r²SCAN+rVV10, 0.33 (29%) in optB88-vdW and 0.29 (25%) in RPBE. In rev-vdW-DF2, all of them were too strong. RPBE's error is mostly that of NH₃ and two alkanes, which it binds too weakly or not at all. In rev-vdW-DF2, 7 differences between them of over 0.2 eV (0.61 on average) were 25% off, and 100% had the right sign. So rev-vdW-DF2 missed our pass mark (0.2 eV and 25%, with differences under 50% off and 85% right in sign). Trends between faces are barely tested. No measured case had a halogen, a precursor or a large ligand, or was on Mo or a compound. In all 26 whole reactions that were checked against tabulated enthalpies (of metal halides, carbonyls and RuO₄), all four methods put the way from the gaseous precursor to the film too far uphill, by a mean 1.6 to 1.9 eV a molecule (47% to 57% of the mean size). Their spread doesn't show this error, and how it's shared among the steps is unknown."], "members": [{"member": "CoAl(110)", "note": "Al(EtCp)Cl* has a ring that lies on the slab, and holds its Al by only one carbon, so it's well on the way to splitting.", "rev-vdW-DF2": 0.12, "r²SCAN+rVV10": 0.25, "optB88-vdW": 0.06, "RPBE": -0.1}, {"member": "IrAl(110)", "note": "Al(EtCp)Cl* has a ring that lies on the slab, and holds its Al by only one carbon, so it's well on the way to splitting.", "rev-vdW-DF2": 0.1, "r²SCAN+rVV10": 0.22, "optB88-vdW": 0.02, "RPBE": -0.08}, {"member": "NiAl(100)", "note": "Al(EtCp)Cl* has a ring that lies on the slab, and holds its Al by only one carbon, so it's well on the way to splitting.", "rev-vdW-DF2": -0.86, "r²SCAN+rVV10": -0.96, "optB88-vdW": -0.86, "RPBE": -1.38}, {"member": "NiAl(110)", "rev-vdW-DF2": 0.27, "r²SCAN+rVV10": 0.09, "optB88-vdW": 0.46, "RPBE": 0.52}, {"member": "Ni₂Al₃(10-11)", "rev-vdW-DF2": -0.68, "r²SCAN+rVV10": -0.65, "optB88-vdW": -0.68, "RPBE": -0.89}, {"member": "RuAl(100)", "rev-vdW-DF2": 0.14, "r²SCAN+rVV10": 0.52, "optB88-vdW": 0.15, "RPBE": 0.11}, {"member": "RuAl(110)", "note": "Al(EtCp)Cl* has a ring that lies on the slab, and holds its Al by only one carbon, so it's well on the way to splitting.", "rev-vdW-DF2": -0.29, "r²SCAN+rVV10": -0.43, "optB88-vdW": -0.24, "RPBE": -0.47}], "agreement": {"margin": 0.05, "all methods but RPBE": {"on_each_member's_sign": {"agree": 6, "disagree": 0, "too_close_to_tell": 1}, "on_each_pair's_order": {"agree": 15, "disagree": 3, "too_close_to_tell": 3}}, "all methods": {"on_each_member's_sign": {"agree": 5, "disagree": 2}, "on_each_pair's_order": {"agree": 15, "disagree": 3, "too_close_to_tell": 3}}, "r²SCAN+rVV10 against rev-vdW-DF2": {"on_each_member's_sign": {"agree": 7, "disagree": 0}, "on_each_pair's_order": {"agree": 15, "disagree": 3, "too_close_to_tell": 3}, "mean_difference": 0.0343, "mean_absolute_difference_as_percent_of_the_mean_size": 43.9, "mean_absolute_difference_in_changes_between_members_as_percent_of_their_mean_size": 44.9}, "optB88-vdW against rev-vdW-DF2": {"on_each_member's_sign": {"agree": 6, "disagree": 0, "too_close_to_tell": 1}, "on_each_pair's_order": {"agree": 18, "disagree": 0, "too_close_to_tell": 3}, "mean_difference": 0.0157, "mean_absolute_difference_as_percent_of_the_mean_size": 15.9, "mean_absolute_difference_in_changes_between_members_as_percent_of_their_mean_size": 19.1}, "RPBE against rev-vdW-DF2": {"on_each_member's_sign": {"agree": 5, "disagree": 2}, "on_each_pair's_order": {"agree": 18, "disagree": 0, "too_close_to_tell": 3}, "mean_difference": -0.156, "mean_absolute_difference_as_percent_of_the_mean_size": 64.6, "mean_absolute_difference_in_changes_between_members_as_percent_of_their_mean_size": 50.0}}}, {"quantity": "the barrier, as the rise from the reactants to the highest of them, the top and the products, in eV", "methods_and_checks": ["Plane-wave PAW DFT. rev-vdW-DF2 made the structures and vibrations, from starts that learned potentials proposed, and r²SCAN+rVV10, optB88-vdW and RPBE are single points on those structures. optB88-vdW is close kin to rev-vdW-DF2, so their agreement shows little, and RPBE has no dispersion, so it binds large fragments too weakly. A star marks what is adsorbed. Each fragment is alone in its cell on a clean face, where a film that grows is crowded and rough. Energies are electronic, with no zero-point energy unless they say so. Against 15 barriers of small molecules on Ru, Rh, Ir and NiAl, derived from measurements (three are those of functionals that match molecular beams, one of them RPBE), the mean absolute error was 0.41 eV (46% of the mean size) in rev-vdW-DF2, 0.50 (55%) in r²SCAN+rVV10, 0.35 (39%) in optB88-vdW and 0.16 (18%) in RPBE. On average rev-vdW-DF2 put the 7 from the gas 0.56 eV (77%) too low, the 5 splittings on the surface 0.29 eV (31%) too low and the 3 recombinations 0.28 eV (22%) too high. In rev-vdW-DF2, 29 differences between them of over 0.2 eV (0.87 on average) were 58% off, and 86% had the right sign. So rev-vdW-DF2 missed our pass mark (0.2 eV and 25%, with differences under 50% off and 85% right in sign). RPBE met it. Trends between faces are barely tested. No measured case had a halogen, a precursor or a large ligand, or was on Mo or a silicide. In all 26 whole reactions that were checked against tabulated enthalpies (of metal halides, carbonyls and RuO₄), all four methods put the way from the gaseous precursor to the film too far uphill, by a mean 1.6 to 1.9 eV a molecule (47% to 57% of the mean size). Their spread doesn't show this error, and how it's shared among the steps is unknown."], "members": [{"member": "CoAl(110)", "note": "Al(EtCp)Cl* has a ring that lies on the slab, and holds its Al by only one carbon, so it's well on the way to splitting.", "rev-vdW-DF2": 0.54, "r²SCAN+rVV10": 0.7, "optB88-vdW": 0.47, "RPBE": 0.51}, {"member": "IrAl(110)", "note": "Al(EtCp)Cl* has a ring that lies on the slab, and holds its Al by only one carbon, so it's well on the way to splitting.", "rev-vdW-DF2": 0.27, "r²SCAN+rVV10": 0.37, "optB88-vdW": 0.2, "RPBE": 0.22}, {"member": "NiAl(100)", "note": "On the lowest proposed path DFT found no saddle, and its start relaxed straight to the products. Al(EtCp)Cl* has a ring that lies on the slab, and holds its Al by only one carbon, so it's well on the way to splitting. ", "r²SCAN+rVV10": 0.56, "optB88-vdW": 0.58, "RPBE": 0.06}, {"member": "NiAl(110)", "note": "On a rigid slab the saddle has no imaginary mode, so its lowest one is left out of the rates.", "rev-vdW-DF2": 0.49, "r²SCAN+rVV10": 0.44, "optB88-vdW": 0.55, "RPBE": 0.71}, {"member": "Ni₂Al₃(10-11)", "rev-vdW-DF2": 0.6, "r²SCAN+rVV10": 0.61, "optB88-vdW": 0.63, "RPBE": 0.45}, {"member": "RuAl(100)", "note": "On the lowest proposed path DFT found no saddle, and its products relaxed straight back to the reactants. The path may rise further, so the barrier is a lower bound for it.", "rev-vdW-DF2": 0.28, "r²SCAN+rVV10": 0.66, "optB88-vdW": 0.3, "RPBE": 0.45}, {"member": "RuAl(110)", "note": "Al(EtCp)Cl* has a ring that lies on the slab, and holds its Al by only one carbon, so it's well on the way to splitting.", "rev-vdW-DF2": 0.11, "r²SCAN+rVV10": 0.11, "optB88-vdW": 0.11, "RPBE": 0.09}]}]}